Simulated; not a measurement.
{"formula": "FeP3O9", "space_group": "Cc", "property": "surface energy and band edges", "of": {"face": "(1 1 -1)", "terminations": ["half a plane of O, with PO2 at 0.62 Å, O at 0.91 Å, PO2 (out of PO3) at 1.27 Å and Fe2O at 1.47 Å beneath it as cut", "O (out of PO3), with P at 0.35 Å, O at 0.66 Å, O at 0.78 Å, half a plane of O at 1.16 Å and 2 O at 1.37 Å beneath it as cut"]}, "method": {"name": "r²SCAN+U (U = 2.5 eV on Fe) on a slab", "program": "dft"}, "notes": ["The cut isn't flat, but goes round some atoms.", "The cut breaks 5.3 Fe–O (1.99 to 2.03 Å) and 2.6 P–O (1.58 to 1.60 Å) bonds per nm², for the two new faces together.", "The slab's two sides differ, so its energy and stress are their means, and any pair of numbers is in the order of the terminations.", "With a U, the d or f electrons at a face may have several states, and no other was sought.", "The slab is bare and stoichiometric. A learned potential (PET-OMat) chose its cut.", "The remaining notes are on the crystal's structure and ground state.", "In our tests on oxides, the gap in r²SCAN with a U missed measured ones by 0.5 eV on average, and was about as often too wide as too narrow.", "r²SCAN+U can choose the wrong magnetic order, or give one to a crystal that really has none."], "caution": "Some of these results are doubtful; see the notes after them.", "structure": {"cell": {"a": 13.205, "b": 19.171, "c": 9.456, "beta": 126.96}, "sites": [["Fe", "4a", 0, 0.0786, 0], ["Fe", "4a", 0.0022, 0.4108, 0.0027], ["Fe", "4a", 0.4811, 0.2564, 0.9662], ["P", "4a", 0.1295, 0.1949, 0.3043], ["P", "4a", 0.131, 0.1365, 0.8134], ["P", "4a", 0.1442, 0.4728, 0.8358], ["P", "4a", 0.2245, 0.3552, 0.708], ["P", "4a", 0.2522, 0.3136, 0.256], ["P", "4a", 0.266, 0.0206, 0.7769], ["P", "4a", 0.3479, 0.1379, 0.6556], ["P", "4a", 0.352, 0.1989, 0.1529], ["P", "4a", 0.3627, 0.469, 0.6765], ["O", "4a", 0.0184, 0.2132, 0.3006], ["O", "4a", 0.0314, 0.1084, 0.8261], ["O", "4a", 0.0477, 0.4644, 0.8683], ["O", "4a", 0.0883, 0.1688, 0.6427], ["O", "4a", 0.1004, 0.1622, 0.1405], ["O", "4a", 0.1265, 0.4691, 0.2187], ["O", "4a", 0.1294, 0.3073, 0.565], ["O", "4a", 0.1329, 0.3365, 0.0843], ["O", "4a", 0.1511, 0.0141, 0.1232], ["O", "4a", 0.1523, 0.401, 0.761], ["O", "4a", 0.2168, 0.1435, 0.4647], ["O", "4a", 0.2163, 0.1912, 0.9675], ["O", "4a", 0.2209, 0.26, 0.3548], ["O", "4a", 0.232, 0.0772, 0.8652], ["O", "4a", 0.2622, 0.4079, 0.6158], ["O", "4a", 0.2813, 0.4763, 0.021], ["O", "4a", 0.3329, 0.0625, 0.709], ["O", "4a", 0.3348, 0.2712, 0.2159], ["O", "4a", 0.3383, 0.3672, 0.3875], ["O", "4a", 0.3399, 0.3254, 0.8723], ["O", "4a", 0.3546, 0.1903, 0.7773], ["O", "4a", 0.3654, 0.0225, 0.4297], ["O", "4a", 0.3743, 0.1428, 0.2775], ["O", "4a", 0.3958, 0.5013, 0.3451], ["O", "4a", 0.4514, 0.21, 0.1268], ["O", "4a", 0.4544, 0.1377, 0.6417], ["O", "4a", 0.4718, 0.4462, 0.6792]], "relaxed_in": "r²SCAN+U (U = 2.5 eV on Fe)", "starting_structure": "a measured one from the Crystallography Open Database", "slab": {"atoms": 234, "thickness_A": 25.2, "surface_cell": {"a": 10.66, "b": 11.64, "gamma": 113.6}}}, "values": {"mean_surface_energy_J_per_m2": null, "ionisation_energy_eV": null, "electron_affinity_eV": null}, "ground_state": {"method": "r²SCAN+U", "program": "dft", "energy_above_hull_meV_per_atom": 0, "magnetic_order": "antiferromagnetic"}, "notes_on_the_results": {"notes": ["As cut, the slab has an electric field inside, from a polar cut or from charge that passes between its sides, and it wasn't relaxed. Another termination of this face needn't have one. Such a field tilts a slab's levels, and makes its energy depend on its thickness. So its figures are unreliable, and none is given as a value."], "on_the_method": {"known_error": "None applies, since it gives no value."}}, "run_times": {"this_property": ["The learned potential PET-OMat, first guess at the structure, which DFT may not use (78 atoms): 33 s on 4 vCPUs (AMD EPYC).", "The learned potential PET-OMat, screening and relaxations of candidate slabs, 10 runs: from 10 s (at most 96 atoms) to 22 min (at most 200 atoms, 10 faces) on 16 vCPUs, summing to 55 min.", "r²SCAN+U single point, 12 runs (spin-polarised): from 7.2 min (78 atoms, 240 k-points) to 75 min (234 atoms, 36 k-points, cell with vacuum) on 32 vCPUs, summing to 7.3 h.", "r²SCAN+U single point, 16 runs (spin-polarised): from 44 s (78 atoms, 12 k-points) to 37 min (156 atoms, 25 k-points, cell with vacuum) on 16 vCPUs (AMD EPYC), summing to 2.6 h.", "r²SCAN+U single point (78 atoms, 216 k-points, spin-polarised): 14 min on 16 vCPUs (Intel Xeon).", "r²SCAN+U single point (78 atoms, 240 k-points, spin-polarised): 21 s on one H100 GPU.", "r²SCAN+U single point, 2 runs (spin-polarised): 5.2 min (78 atoms, 252 k-points) and 28 min (156 atoms, 36 k-points, cell with vacuum) on 32 vCPUs (AMD EPYC).", "r²SCAN+U relaxation in a fixed cell (156 atoms, 4 k-points, spin-polarised, cell with vacuum, 8 steps): 8.0 min on 16 vCPUs (AMD EPYC).", "r²SCAN+U relaxation in a fixed cell (156 atoms, 16 k-points, spin-polarised, cell with vacuum, 9 steps): 17 min on 32 vCPUs (AMD EPYC).", "r²SCAN+U relaxation in a fixed cell, 4 runs (spin-polarised, cell with vacuum): from 15 min (234 atoms, 9 k-points, 11 steps) to 83 min (234 atoms, 16 k-points, 19 steps) on 32 vCPUs (AMD EPYC), summing to 2.8 h.", "r²SCAN+U relaxation in a fixed cell, 2 runs (156 atoms, 4 k-points, spin-polarised, cell with vacuum): 14 min (14 steps) and 16 min (25 steps) on 16 vCPUs (AMD EPYC).", "r²SCAN+U single point with band energies, 2 runs (234 atoms, bands at 14 k-points, spin-polarised, cell with vacuum): 32 min (25 k-points) and 55 min (36 k-points) on 32 vCPUs.", "r²SCAN+U single point with band energies, 3 runs (spin-polarised): from 28 s (78 atoms, 6 k-points, bands at 1 k-point) to 18 min (234 atoms, 9 k-points, bands at 14 k-points, cell with vacuum) on 16 vCPUs (AMD EPYC), summing to 20 min.", "HSE06 single point, 2 runs (spin-polarised): 82 s (78 atoms, 6 k-points) and 18 min (156 atoms, 4 k-points, cell with vacuum) on 32 vCPUs.", "HSE06 single point (156 atoms, 4 k-points, spin-polarised, cell with vacuum): 16 min on 16 vCPUs (AMD EPYC).", "Together these used 487 vCPU-hours and 21 s of an H100.", "These runs were for 9 cuts of its faces together."]}}